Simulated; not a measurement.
{"formula": "C20H28CoNa2O26", "space_group": "P-1", "property": "magnetic ground state among collinear orders", "method": {"name": "r²SCAN+U+rVV10 (U = 2.3 eV on Co)", "program": "dft", "known_error": "On oxides and halides with a U in our tests, it told rightly whether a magnet has a net moment or is an antiferromagnet in 158 of 184, missed measured ordered moments by 0.3 μB on average, and gave an order to 10 of 11 that really have none. Its competing phases and elements may have used any of our builds. Put on one zero, their energies agreed within 0.13 meV per atom in nine of ten, but about one magnetic run in fifty ended in another state."}, "notes": ["The moments are spins alone, and a site's is that within a sphere whose radius is about 0.4 of its atom's shortest bond.", "In our tests on oxides, the gap in r²SCAN with a U missed measured ones by 0.5 eV on average, and was about as often too wide as too narrow.", "With a U, an order of the d orbitals can distort a crystal far more than it really does."], "caution": "Some of these results are doubtful; see the notes after them.", "structure": {"cell": {"a": 7, "b": 10.229, "c": 10.647, "alpha": 86.66, "beta": 71.75, "gamma": 78.1}, "sites": [["Na", "2i", 0.3179, 0.6727, 1], ["Co", "1a", 0, 0, 0], ["H", "2i", 0.0364, 0.1601, 0.5019], ["H", "2i", 0.0409, 0.0611, 0.7399], ["H", "2i", 0.0606, 0.2265, 0.0773], ["H", "2i", 0.1227, 0.4982, 0.7484], ["H", "2i", 0.1391, 0.2243, 0.9212], ["H", "2i", 0.2125, 0.9368, 0.7403], ["H", "2i", 0.2377, 0.3994, 0.0766], ["H", "2i", 0.2928, 0.0646, 0.2543], ["H", "2i", 0.3122, 0.3985, 0.9235], ["H", "2i", 0.3337, 0.9388, 0.0772], ["H", "2i", 0.3704, 0.5013, 0.2674], ["H", "2i", 0.4091, 0.9394, 0.9215], ["H", "2i", 0.4585, 0.9377, 0.2552], ["H", "2i", 0.4637, 0.8415, 0.504], ["C", "2i", 0.0388, 0.2784, 0.3286], ["C", "2i", 0.1089, 0.6131, 0.5781], ["C", "2i", 0.1321, 0.722, 0.3431], ["C", "2i", 0.1775, 0.4988, 0.6417], ["C", "2i", 0.1812, 0.6141, 0.4383], ["C", "2i", 0.3115, 0.3853, 0.5776], ["C", "2i", 0.3152, 0.5006, 0.3742], ["C", "2i", 0.3628, 0.2754, 0.6706], ["C", "2i", 0.3831, 0.3861, 0.4378], ["C", "2i", 0.4692, 0.7204, 0.6575], ["O", "2i", 0.0197, 0.8373, 0.3894], ["O", "2i", 0.0311, 0.2019, 0.9986], ["O", "2i", 0.093, 0.3025, 0.2082], ["O", "2i", 0.0961, 0.9977, 0.7981], ["O", "2i", 0.1035, 0.1664, 0.3752], ["O", "2i", 0.1975, 0.6999, 0.224], ["O", "2i", 0.2974, 0.2992, 0.7914], ["O", "2i", 0.3032, 0.9122, 0.9986], ["O", "2i", 0.3272, 0.4372, 0.0004], ["O", "2i", 0.4047, 0.0005, 0.1954], ["O", "2i", 0.4047, 0.8365, 0.6122], ["O", "2i", 0.4109, 0.6964, 0.7758], ["O", "2i", 0.4701, 0.1625, 0.6233]], "relaxed_in": "r²SCAN+U+rVV10 (U = 2.3 eV on Co)", "starting_structure": "a measured one from the Crystallography Open Database"}, "values": {"magnetic_order": "ferromagnetic", "kind_of_order_is_decided_in_this_method": false, "net_moment_μB_per_formula_unit": 3.0, "magnetisation_T": 0.049, "site_moments_μB": {"Co": 2.64}}, "ground_state": {"method": "r²SCAN+U+rVV10", "program": "dft", "energy_above_hull_meV_per_atom": 89}, "notes_on_the_results": {"notes": ["Its volume ends 6% smaller than in the measured structure from which it began. The calculation leaves out thermal and zero-point expansion.", "The crystal's relaxation began in space group C2/m with 77 atoms in the primitive cell, and didn't keep that symmetry.", "The magnetic order is undecided, since the lowest states are too close to rank with confidence. One of them has opposed spins and no net moment, and the values are for another. The spins lie 7.0 Å or more apart and hardly couple, so they would be paramagnetic at all but the lowest temperatures.", "This is the lowest state found from nine collinear starts. With the full k-points, and relaxed only where that promised a gain, the best other state, in which the share of Co–Co pairs that are opposed is none at 7.00 Å, none at 10.23 Å and all at 10.65 Å, lies within 0.1 meV per Co of it.", "The electrons with a U may settle in several states, and this is the lowest that a search found in this cell. The orbitals with a U have less symmetry than the starting structure, and the atoms were free to follow."]}}